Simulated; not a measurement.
{"formula": "AgAlSe2", "space_group": "I-42d", "property": "point defect", "of": {"defect": "Br on Se's site"}, "method": {"name": "HSE06 supercell at one k-point, with the atoms held where r²SCAN left them after a search in PBEsol, and corrected for its size", "program": "VASP 6.6.1, with our DFT code for the band gap and the permittivities, and pydefect 0.10.1 for the correction", "known_error": "Twenty donors' levels were 0.13 eV from measured ones on average, but the eight deeper than 0.1 eV were 0.3 off and the worst 1.2."}, "notes": ["Charges from +1 to −1 were calculated, in a supercell of 48 atoms whose images lie 11.0 Å apart. There, at one k-point, VASP relaxed ten defect structures with PBEsol, and then, with r²SCAN, the best at each charge that the defect held. A relaxation stops, often at its first step in the second functional, once it is predicted to gain under 4 meV more in the first or 8 meV in the second, and that gain is counted. One that runs out of steps may have up to 50 meV left. The size correction (after Kumagai and Oba) uses a static permittivity of 8.2 to 8.6 by axis.", "A DX centre isn't ruled out, since the search has missed that deep state of charge −1 in other such donors. Only the nearest neighbours are listed, so longer bonds may be left out.", "A shallow level's depth isn't the hybrid's own, since the model takes its mass and permittivity from the study in r²SCAN.", "The remaining notes are on the crystal's structure and ground state.", "r²SCAN puts Cu's and Ag's filled d levels too high, so such a compound's gap is typically 0.6 to 1.1 eV too narrow, and can close."], "structure": {"cell": {"a": 6.001, "c": 10.935}, "sites": [["Ag", "4a", 0, 0, 0], ["Al", "4b", 0, 0, 0.5], ["Se", "8d", 0.2875, 0.25, 0.125]], "relaxed_in": "r²SCAN", "starting_structure": "a measured one from the Crystallography Open Database"}, "values": {"host_band_gap_eV": 2.31, "stable_charges": [1, 0], "transition_levels": [{"charges": "+1/0", "above_valence_band_eV": 2.27, "below_conduction_band_eV": 0.03, "kind": "shallow donor"}]}, "ground_state": {"method": "r²SCAN", "program": "our DFT code", "energy_above_hull_meV_per_atom": 0, "magnetic_order": "none"}, "notes_on_the_results": {"notes": ["VASP then ran HSE06 on three of the defect's structures and on the perfect cell, with the atoms held. Those are the states that were stable in r²SCAN or might become so, and the hybrid hasn't tested any other charge. The valence-band top is the perfect cell's highest level, moved by r²SCAN's step from its k-point to the true top, and the gap of 2.3 eV is HSE06's by our DFT code.", "As the Fermi level rises through the gap, the defect's charge goes from +1 to 0. (+1/0) is shallow: no deeper state of its electron was found, and a hydrogen-like model with a calculated band mass of 0.17 free-electron masses binds it by roughly 0.033 eV. No negative state was found to be stable in the gap (though the crossing (+1/−1) lies only 0.22 eV inside the conduction band).", "Counting from the valence-band top, the study from r²SCAN's energies, in the same gap, has (+1/0) shallow, about 0.033 eV from its own band's edge by a hydrogen-like model.", "At a charge of +1, it has 2 Al at 2.49 Å, where Se had 2 Al at 2.40 Å and 2 Ag at 2.66 Å."]}, "run_times": {"this_property": ["Our DFT code, r²SCAN single point (8 atoms, 75 k-points): 19 s on 4 vCPUs (Intel Xeon).", "Our DFT code, HSE06 single point with band energies (8 atoms, 75 k-points, bands at 2 k-points): 33 s on 16 vCPUs (Intel Xeon).", "Our DFT code, r²SCAN single point with band energies (8 atoms, 5×5×5 k-mesh, bands at 4 k-points): 10 s on 4 vCPUs (Intel Xeon).", "Our DFT code, r²SCAN DFPT Γ-point phonons, permittivity and Born charges with their ground state (8 atoms, 75 k-points, 672-point k-mesh for the field's response in a reduced basis): 12 min on 16 vCPUs (Intel Xeon).", "pydefect, finite-size charge corrections, 14 runs: 2 to 4 s each on 4 vCPUs (AMD EPYC), summing to 35 s.", "Its runs, timed or not, include those on the perfect crystal, and the semilocal search for the defect's structures."]}}